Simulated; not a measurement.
{"material": "amorphous Hf₀.₈Sc₀.₂O₁.₉ on GaN", "family": "amorphous insulators on GaN and silicon carbide", "design": {"channel": "GaN", "host": "Hf", "guest": "Sc", "share": 0.2, "nitrogen": 0}, "what": "band alignment of amorphous Hf₀.₈Sc₀.₂O₁.₉ on GaN(0001)", "method": "The line-up is the mean of 10 stacks in r²SCAN, and the insulator's edges are the median of 6 vibrating cells in dielectric-dependent PBE0. All were quenched with the learned potential PET-MAD. The channel's edges are HSE06's, with spin–orbit coupling. The code is our DFT code, but for the channel's lattice and spin–orbit shift and the permittivity, which are VASP's. The interfaces are abrupt, with no interlayer. A stack has a gap if r²SCAN gives it over 0.3 eV at its one k-point. The others are averaged in, and the barriers are unsound if they are the majority. The optical permittivity is from r²SCAN in VASP.", "check_against_measurements": {"summary": "Barriers for holes were compared with 18 photoemission values from three groups, mostly of simple oxides on GaN. A change of insulator within one group's values was 0.63 eV off, against 1.03 eV for predicting no change, but among the metal oxides alone it was hardly better than predicting no change. Barriers for electrons failed the same check (1.6 eV off, no better than no change), and oxynitrides, the interface's own dipole and the other properties are unchecked.", "properties": {"barrier for holes": {"bar": "missed, with an error in a change of 0.63 eV, where 0.5 was allowed and predicting no change gives 1.03", "least_change_taken_as_resolved": "0.65 eV"}}, "failed": {"barrier for electrons": "an error in a change of 1.63 eV, against a bar of 0.50 and 1.60 for predicting no change"}}, "known_limit": "Against 12 measured cases on GaN and SiC, ten of this method's conduction edges were within about 0.8 eV, as often high as low. MgO's was about 3 eV too low, and that of an oxide of Al and Ti 1.5 eV too high. So a change in the barrier for electrons between insulators was no better than predicting none.", "caveats": ["By our own rule, a cell is partly crystallised if its cations' strongest Bragg peak is over half a perfect crystal's. Glassy ones have 0.15 to 0.4 of it, and some lie between.", "The hybrid's gaps of these glasses can miss those of real films by about 2 eV either way. Silica's is 9.9 eV against a measured 8.9 (Afanas'ev and Stesmans, 2000), and MgO's barriers on GaN are 2.3 eV for holes and 0.1 for electrons, against a measured 1.2 and 2.8 (Supardan and colleagues, 2019)."], "against_photoemission": "This very pair wasn't compared. In the check's HfO₂ on GaN, the barrier for holes is 0.31 eV above the median of 2 series of measurements (whose values span 1.3 eV). This design may miss by another amount.", "percent_of_stacks_with_a_gap": 100.0, "channel_gap_ev": 3.154, "values": {"electron_barrier_ev": 1.876, "hole_barrier_ev": 1.203, "insulator_gap_ev": 6.233, "density_g_cm3": 7.743, "optical_permittivity": 3.948}, "standard_errors_of_sampling": {"electron_barrier_ev": 0.119, "hole_barrier_ev": 0.124, "insulator_gap_ev": 0.119, "density_g_cm3": 0.139, "optical_permittivity": 0.07}, "partly_crystallised_but_counted_with_the_rest": {"stacks": "0 of 10", "cells_of_the_glass": "0 of 6"}, "definitions": "The barrier for holes is the channel's valence edge less the insulator's, and that for electrons is the insulator's conduction edge less the channel's. By our own rule, the glass's valence edge passes over one filled level for every 20 anions, which in oxides usually puts it 0.2 to 0.7 eV under the highest, and with nitrogen can put it further. Its conduction edge passes over up to as many empty levels that are spread over fewer than ten atoms.", "run_times": ["r²SCAN and HSE06 on the channel's crystal in our DFT code (4 atoms): 11 s on 16 vCPUs (Intel Xeon).", "melt, quench and vibrations of the glass with PET-MAD, 6 runs (87 atoms): 2,039 to 2,196 s each on 4 vCPUs (AMD EPYC).", "r²SCAN relaxation of the glass in our DFT code, 6 runs (87 atoms): 123 to 295 s each on 16 vCPUs (AMD EPYC, Intel Xeon).", "levels of the glass in our DFT code, once with HSE06 and twice with dielectric-dependent PBE0, 6 runs (87 atoms): 292 to 955 s each on 16 vCPUs (AMD EPYC, Intel Xeon).", "melt and quench of the insulator on the channel with PET-MAD, 10 runs (293 atoms): 838 to 5,181 s each on 16 vCPUs (AMD EPYC, Intel Xeon).", "r²SCAN relaxation of the stack in our DFT code, 10 runs (383 atoms): 419 to 1,387 s each on 16 vCPUs (AMD EPYC, Intel Xeon)."]}